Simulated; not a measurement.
{"material": "P4/mbm Nb₃B₂(111) on Fm-3m YB₁₂(111)", "family": "joints between two conductors", "design": {"substrate": "YB12", "film": "Nb3B2", "fit": 1}, "method": "One abrupt interface between two stoichiometric slabs in vacuum, at 0 K, with the film strained to the substrate. Indices are on the axes of each space group's standard setting. Each crystal was relaxed beforehand in r²SCAN+rVV10 in VASP. The learned potential PET-MAD ranked its faces and endings, and with D3 chose the arrangement, and but for magnetic metals and some other magnets set the film's thinning and inner displacements and each slab's far face, which DFT holds as they are. r²SCAN+rVV10 in our DFT code (PAW, 480 eV, dipole correction) relaxed up to 6 Å on each side of the interface, and the same atoms of each slab alone, for up to three pairs of endings. The values are those of the pair with the highest work of separation less the cost of its two cuts, which is the potential's less what the bare slabs gain in DFT. That pair's bare substrate is then looked up in a table, made once beforehand, of the slabs that this library's calculations relaxed for the same cut of that face. The lowest in the same cell and on the same k-mesh is taken, unless one on another mesh, or in a smaller cell that tiles this one, is clearly lower. Any with more paired anions is passed over. The table's slab is run as it stands, in this cell and on this k-mesh, and here it's 0.50 J/m² lower than the search's own. So the work of separation, the substrate's bare levels and the contact potential are that slab's. The bare film is the search's own, and may not be its lowest.", "check_against_measurements": {"summary": "The works were compared with published values for 30 pairs. The 6 pairs of solid elements, whose values rest on estimated surface energies, were 0.27 J/m² off (root mean square), but the 24 of a metal on a carbide, nitride or boride, mostly measured as liquid drops and then raised by 28% (the median by which the solid metals' calculated surface energies exceed their liquids' measured surface tensions), were 1.3 J/m² too high on average, and their differences hardly beat predicting none (1.15 against 1.26 J/m²). The work functions of 41 faces, nearly all of elements, were 0.31 eV off, and 0.11 eV too low on average. Works between other compounds, and the distance, are unchecked. About a fifth of the library was added after this comparison: most of its magnets, ordered alloys and semimetals, every crystal of over 24 atoms, and those with Pr, Nd or a noble gas.", "properties": {"work of separation": {"bar": "missed, with an error in a change of 1.18 J/m², against a bar of 0.45 and 1.44 for predicting no change", "least_change_taken_as_resolved": "1.45 J/m²"}, "contact potential": {"bar": "missed, with an error in a change of 0.41 eV, against a bar of 0.30 and 0.82 for predicting no change", "least_change_taken_as_resolved": "0.45 eV"}}}, "warnings": ["Nothing tests how far the two crystals would react in time, or whether this interface could be grown. Other faces, endings or oxygen contents can give very different values."], "caution": "Some of these results are doubtful; see the notes after them.", "substrate": {"formula": "YB12", "space_group": "Fm-3m", "lattice_lengths_A": [7.488, 7.488, 7.488], "face": "(111)", "cells_in_the_ending": 1, "outer_planes_before_relaxing": "B₆, B₃ at 1.5 Å, Y at 2.2 Å, B₃ at 2.9 Å", "on_the_relaxed_bare_face": "each element's outermost atom lies at a depth of 0.0 Å for B and 2.3 Å for Y", "bare_work_function_eV": 5.17}, "film": {"formula": "Nb3B2", "space_group": "P4/mbm", "lattice_lengths_A": [6.195, 6.195, 3.289], "face": "(111)", "cells_in_the_ending": 1, "outer_planes_before_relaxing": "B, Nb₄ at 0.8 Å, NbB at 1.6 Å, B₂ at 2.1 Å", "on_the_relaxed_bare_face": "each element's outermost atom lies at a depth of 0.0 Å for B and 0.5 Å for Nb", "note": "The lattice lengths are the unstrained crystal's, and the bare levels the strained film's.", "bare_work_function_eV": 4.23}, "fit": "2 cells of Nb₃B₂(111) on 4 of YB₁₂(111), with [1-10] along [1-21], in 97.1 Å² and 256 atoms; the film is strained by +4.7% and −3.3% in the plane and −0.2% along its normal", "values": {"work_of_separation_J_per_m2": 5.05, "shortest_distance_across_A": 1.7, "contact_potential_eV": -0.94}, "standard_errors": {}, "definitions": {"work_of_separation_J_per_m2": "The energy to part the interface into two relaxed slabs, with the film still strained.", "shortest_distance_across_A": "The shortest distance between an atom of the substrate and one of the film.", "contact_potential_eV": "The film's work function less the substrate's, on the bare faces that join."}, "search": ["the learned potential PET-MAD, with D3's dispersion, relaxed 48 placings of 6 pairs of endings, and has a work of separation of 6.04 J/m² for this one, against its own bare slabs", "YB₁₂ ends, before relaxing and in one cell of its face, in B₆, B₃ at 1.5 Å, Y at 2.2 Å, B₃ at 2.9 Å", "Nb₃B₂ ends, before relaxing and in one cell of its face, in B, Nb₄ at 0.8 Å, NbB at 1.6 Å, B₂ at 2.1 Å"], "other_endings": ["with Nb₃B₂ ending in NbB, Nb₄ at 0.9 Å, NbB at 1.8 Å, B₂ at 2.3 Å, the search's own cells rank 0.18 J/m² behind in the same DFT, and that pair was taken no further", "with Nb₃B₂ ending in B₂, NbB at 0.5 Å, Nb₄ at 1.3 Å, NbB at 2.2 Å, the search's own cells rank 0.34 J/m² behind in the same DFT, and that pair was taken no further"], "bonding": "shortest distance across 1.70 Å (B–B, the film's atom first); contacts within 1.17 times their covalent radii and 0.7 Å of both atoms' shortest: B–B 5.1 per nm² at 1.70–1.94 Å, Nb–B 42.2 per nm² at 2.20–2.89 Å", "structure": {"cell_A": [[0.0, 9.171, 0.0], [-10.589, 0.0, 0.0], [0.0, 0.0, 38.4]], "symbols": "B B B Y B B B B B B B B B B B B Y B B B B B B B B B B B B Y B B B B B B B B B B B B Y B B B B B B B B B B B B Y B B B B B B B B B B B B Y B B B B B B B B B B B B Y B B B B B B B B B B B B Y B B B B B B B B B B B B Y B B B B B B B B B B B B Y B B B B B B B B B B B B Y B B B B B B B B B B B B Y B B B B B B B B B Nb B B Nb B Nb Nb Nb Nb B Nb B B Nb B Nb Nb Nb Nb B Nb B B Nb B Nb Nb Nb Nb B Nb B B Nb B Nb Nb Nb Nb B Nb B B Nb B Nb Nb Nb Nb B Nb B B Nb B Nb Nb Nb Nb B Nb B B Nb B Nb Nb Nb Nb B Nb B B Nb B Nb Nb Nb Nb B Nb B B Nb B Nb Nb Nb Nb B Nb B B Nb B Nb Nb Nb Nb B", "substrate_atoms": 156, "positions_from_the_learned_potential_A": [[-3.44, 2.0, 6.63], [-2.65, 0.61, 6.63], [-1.85, 1.99, 6.63], [-5.3, 0.0, 7.14], [-4.43, 2.57, 7.84], [-5.3, 4.06, 7.84], [-6.16, 2.56, 7.84], [-1.79, 3.06, 9.3], [-3.51, 3.06, 9.3], [-0.89, 1.5, 9.29], [-1.75, 0.02, 9.29], [-4.41, 1.51, 9.29], [-3.55, 0.02, 9.29], [-6.19, 3.57, 10.75], [-5.3, 2.03, 10.75], [-4.4, 3.57, 10.75], [-2.65, 1.53, 11.44], [-7.05, 4.07, 12.14], [-5.29, 1.03, 12.14], [-3.54, 4.07, 12.14], [-1.79, 0.0, 13.6], [-3.51, 0.0, 13.6], [-3.54, 3.04, 13.6], [-4.4, 1.55, 13.6], [-7.05, 3.04, 13.6], [-6.19, 1.55, 13.6], [-0.87, 0.48, 15.03], [-2.61, 3.56, 15.04], [-4.41, 0.51, 15.03], [-5.29, 3.02, 15.78], [-1.74, 0.94, 16.39], [-2.59, 2.5, 16.37], [-3.54, 0.96, 16.41], [-4.42, 1.37, 17.93], [-6.17, 1.54, 18.06], [-6.17, 4.54, 17.72], [-7.06, 3.09, 18.13], [-4.34, 4.42, 17.83], [-3.52, 2.88, 17.84], [-6.09, 6.58, 6.63], [-5.3, 5.2, 6.63], [-4.5, 6.58, 6.63], [-7.95, 4.59, 7.14], [-7.08, 7.15, 7.84], [-7.95, 8.65, 7.84], [-8.81, 7.14, 7.84], [-4.44, 7.64, 9.3], [-6.15, 7.64, 9.3], [-3.54, 6.09, 9.29], [-4.4, 4.6, 9.29], [-7.05, 6.09, 9.29], [-6.2, 4.6, 9.29], [-8.83, 8.16, 10.75], [-7.94, 6.61, 10.75], [-7.05, 8.16, 10.75], [-5.29, 6.11, 11.44], [-9.69, 8.65, 12.14], [-7.94, 5.62, 12.14], [-6.19, 8.65, 12.14], [-4.44, 4.59, 13.6], [-6.15, 4.59, 13.6], [-6.19, 7.62, 13.6], [-7.05, 6.13, 13.6], [-9.69, 7.62, 13.6], [-8.84, 6.13, 13.6], [-3.56, 5.08, 15.06], [-5.3, 8.15, 15.02], [-7.09, 5.12, 15.03], [-7.96, 7.67, 15.78], [-4.41, 5.56, 16.48], [-5.31, 7.13, 16.37], [-6.24, 5.62, 16.4], [-6.92, 6.07, 18.08], [-8.86, 6.13, 17.96], [-8.88, 0.05, 17.89], [-9.75, 7.72, 17.89], [-7.05, 0.05, 17.91], [-6.17, 7.69, 17.8], [-8.74, 2.0, 6.63], [-7.94, 0.61, 6.63], [-7.14, 1.99, 6.63], [-0.0, 0.0, 7.14], [-9.72, 2.57, 7.84], [-0.0, 4.06, 7.84], [-0.87, 2.56, 7.84], [-7.09, 3.06, 9.3], [-8.8, 3.06, 9.3], [-6.19, 1.5, 9.29], [-7.05, 0.02, 9.29], [-9.7, 1.51, 9.29], [-8.84, 0.02, 9.29], [-0.89, 3.57, 10.75], [-0.0, 2.03, 10.75], [-9.7, 3.57, 10.75], [-7.94, 1.53, 11.44], [-1.75, 4.07, 12.14], [0.0, 1.03, 12.14], [-8.84, 4.07, 12.14], [-7.08, 0.0, 13.6], [-8.8, 0.0, 13.6], [-8.84, 3.04, 13.6], [-9.69, 1.55, 13.6], [-1.75, 3.04, 13.6], [-0.89, 1.55, 13.6], [-6.18, 0.52, 15.06], [-7.93, 3.56, 15.07], [-9.69, 0.52, 15.05], [-10.57, 3.04, 15.79], [-7.04, 1.05, 16.46], [-7.91, 2.59, 16.5], [-8.83, 1.04, 16.43], [-9.7, 1.55, 17.97], [-0.88, 1.36, 17.88], [-0.89, 4.53, 17.77], [-1.75, 2.98, 17.91], [-9.64, 4.58, 17.88], [-8.82, 3.07, 18.07], [-0.8, 6.58, 6.63], [-0.0, 5.2, 6.63], [-9.79, 6.58, 6.63], [-2.65, 4.59, 7.14], [-1.78, 7.15, 7.84], [-2.65, 8.65, 7.84], [-3.51, 7.14, 7.84], [-9.73, 7.64, 9.3], [-0.86, 7.64, 9.3], [-8.84, 6.09, 9.29], [-9.69, 4.6, 9.29], [-1.76, 6.09, 9.29], [-0.9, 4.6, 9.29], [-3.54, 8.16, 10.75], [-2.65, 6.61, 10.75], [-1.76, 8.16, 10.75], [0.0, 6.11, 11.44], [-4.4, 8.65, 12.14], [-2.65, 5.62, 12.14], [-0.89, 8.65, 12.14], [-9.73, 4.59, 13.6], [-0.86, 4.59, 13.6], [-0.89, 7.62, 13.6], [-1.75, 6.13, 13.6], [-4.4, 7.62, 13.6], [-3.54, 6.13, 13.6], [-8.86, 5.08, 15.05], [-10.57, 8.13, 15.05], [-1.79, 5.15, 15.06], [-2.65, 7.62, 15.8], [-9.7, 5.57, 16.45], [-10.58, 7.14, 16.45], [-0.96, 5.67, 16.48], [-1.76, 5.95, 18.26], [-3.64, 5.93, 18.19], [-3.57, 9.05, 17.88], [-4.44, 7.53, 17.93], [-1.79, 9.03, 17.91], [-0.91, 7.54, 18.03], [-2.95, 6.87, 31.77], [-6.17, 1.43, 31.41], [-6.17, 3.15, 31.41], [-4.01, 2.29, 31.09], [-6.88, 6.87, 30.89], [-7.77, 4.6, 30.36], [-2.47, 4.56, 30.35], [-5.13, 8.54, 30.3], [-5.13, 5.2, 30.3], [-3.48, 6.87, 29.53], [-6.37, 2.28, 29.23], [-4.19, 1.31, 28.95], [-4.19, 3.26, 28.95], [-7.32, 6.87, 28.55], [-4.91, 6.87, 28.43], [-5.87, 4.59, 27.67], [-0.58, 4.56, 27.67], [-8.52, 3.92, 27.64], [-3.23, 5.23, 27.64], [-6.84, 2.28, 26.87], [-4.43, 2.29, 26.7], [-7.56, 5.91, 26.34], [-2.26, 3.25, 26.34], [-5.39, 6.87, 25.96], [-2.97, 6.87, 25.79], [-3.95, 4.58, 25.03], [-9.25, 4.58, 25.03], [-6.6, 3.92, 25.03], [-1.3, 5.24, 25.03], [-4.93, 2.27, 24.25], [-7.8, 6.88, 24.09], [-5.63, 5.92, 23.74], [-5.64, 7.85, 23.71], [-3.46, 6.9, 23.36], [-6.37, 2.27, 23.14], [-2.02, 4.62, 22.42], [-7.32, 4.53, 22.42], [-4.68, 3.95, 22.44], [-4.69, 0.65, 22.38], [-3.02, 2.38, 21.7], [-5.87, 6.86, 21.52], [-3.69, 5.97, 21.15], [-9.01, 3.16, 21.18], [-6.9, 2.22, 20.59], [-4.47, 2.38, 20.67], [-5.31, 9.11, 19.57], [-5.47, 4.62, 19.79], [-2.81, 4.12, 19.78], [-8.14, 4.9, 19.8], [-5.59, 6.84, 19.17], [-8.24, 2.28, 31.77], [-0.87, 6.01, 31.41], [-0.88, 7.73, 31.41], [-9.3, 6.87, 31.09], [-1.59, 2.29, 30.89], [-2.47, 0.02, 30.36], [-7.77, 9.14, 30.35], [-10.42, 3.96, 30.3], [-10.42, 0.62, 30.3], [-8.77, 2.28, 29.53], [-1.08, 6.87, 29.23], [-9.48, 5.9, 28.95], [-9.48, 7.84, 28.95], [-2.03, 2.28, 28.55], [-10.2, 2.28, 28.43], [-0.58, 0.0, 27.67], [-5.87, 9.15, 27.67], [-3.23, 8.51, 27.64], [-8.52, 0.65, 27.64], [-1.55, 6.87, 26.87], [-9.73, 6.87, 26.7], [-2.26, 1.32, 26.34], [-7.55, 7.84, 26.34], [-0.09, 2.28, 25.96], [-8.27, 2.28, 25.79], [-9.25, 9.17, 25.03], [-3.95, 9.16, 25.03], [-1.3, 8.5, 25.03], [-6.6, 0.65, 25.03], [-10.21, 6.89, 24.25], [-2.51, 2.28, 24.11], [-0.35, 1.3, 23.74], [-0.34, 3.25, 23.75], [-8.76, 2.25, 23.38], [-1.06, 6.89, 23.14], [-7.33, 9.13, 22.29], [-2.02, 0.02, 22.35], [-9.96, 8.5, 22.38], [-9.96, 5.21, 22.45], [-8.26, 6.77, 21.64], [-0.59, 2.29, 21.55], [-9.03, 1.33, 21.21], [-3.69, 7.86, 21.15], [-1.54, 6.93, 20.65], [-9.73, 6.76, 20.68], [-0.16, 4.55, 19.85], [-10.56, 0.03, 19.58], [-7.97, 7.81, 19.47], [-2.76, 1.05, 19.72], [-0.91, 2.3, 19.32]], "relaxed_positions_A": [[-3.44, 2.0, 6.63], [-2.65, 0.61, 6.63], [-1.85, 1.99, 6.63], [-5.3, 0.0, 7.14], [-4.43, 2.57, 7.84], [-5.3, 4.06, 7.84], [-6.16, 2.56, 7.84], [-1.79, 3.06, 9.3], [-3.51, 3.06, 9.3], [-0.89, 1.5, 9.29], [-1.75, 0.02, 9.29], [-4.41, 1.51, 9.29], [-3.55, 0.02, 9.29], [-6.19, 3.57, 10.75], [-5.3, 2.03, 10.75], [-4.4, 3.57, 10.75], [-2.65, 1.53, 11.44], [-7.05, 4.07, 12.14], [-5.29, 1.03, 12.14], [-3.54, 4.07, 12.14], [-1.79, 0.0, 13.6], [-3.51, 0.0, 13.6], [-3.54, 3.04, 13.6], [-4.4, 1.55, 13.6], [-7.05, 3.04, 13.6], [-6.19, 1.55, 13.6], [-0.89, 0.49, 15.03], [-2.63, 3.54, 15.05], [-4.41, 0.51, 15.03], [-5.28, 3.0, 15.82], [-1.75, 0.95, 16.4], [-2.6, 2.48, 16.4], [-3.55, 0.95, 16.41], [-4.41, 1.37, 17.94], [-6.18, 1.53, 18.09], [-6.19, 4.54, 17.75], [-7.05, 3.08, 18.16], [-4.33, 4.42, 17.84], [-3.53, 2.87, 17.87], [-6.09, 6.58, 6.63], [-5.3, 5.2, 6.63], [-4.5, 6.58, 6.63], [-7.95, 4.59, 7.14], [-7.08, 7.15, 7.84], [-7.95, 8.65, 7.84], [-8.81, 7.14, 7.84], [-4.44, 7.64, 9.3], [-6.15, 7.64, 9.3], [-3.54, 6.09, 9.29], [-4.4, 4.6, 9.29], [-7.05, 6.09, 9.29], [-6.2, 4.6, 9.29], [-8.83, 8.16, 10.75], [-7.94, 6.61, 10.75], [-7.05, 8.16, 10.75], [-5.29, 6.11, 11.44], [-9.69, 8.65, 12.14], [-7.94, 5.62, 12.14], [-6.19, 8.65, 12.14], [-4.44, 4.59, 13.6], [-6.15, 4.59, 13.6], [-6.19, 7.62, 13.6], [-7.05, 6.13, 13.6], [-9.69, 7.62, 13.6], [-8.84, 6.13, 13.6], [-3.55, 5.1, 15.07], [-5.3, 8.14, 15.02], [-7.07, 5.12, 15.04], [-7.96, 7.67, 15.82], [-4.4, 5.56, 16.49], [-5.31, 7.13, 16.38], [-6.22, 5.61, 16.41], [-6.89, 6.08, 18.09], [-8.83, 6.13, 18.0], [-8.88, 0.04, 17.93], [-9.74, 7.68, 17.89], [-7.05, 0.04, 17.93], [-6.16, 7.69, 17.83], [-8.74, 2.0, 6.63], [-7.94, 0.61, 6.63], [-7.14, 1.99, 6.63], [-0.0, 0.0, 7.14], [-9.72, 2.57, 7.84], [-0.0, 4.06, 7.84], [-0.87, 2.56, 7.84], [-7.09, 3.06, 9.3], [-8.8, 3.06, 9.3], [-6.19, 1.5, 9.29], [-7.05, 0.02, 9.29], [-9.7, 1.51, 9.29], [-8.84, 0.02, 9.29], [-0.89, 3.57, 10.75], [-0.0, 2.03, 10.75], [-9.7, 3.57, 10.75], [-7.94, 1.53, 11.44], [-1.75, 4.07, 12.14], [0.0, 1.03, 12.14], [-8.84, 4.07, 12.14], [-7.08, 0.0, 13.6], [-8.8, 0.0, 13.6], [-8.84, 3.04, 13.6], [-9.69, 1.55, 13.6], [-1.75, 3.04, 13.6], [-0.89, 1.55, 13.6], [-6.19, 0.52, 15.06], [-7.92, 3.56, 15.07], [-9.69, 0.53, 15.05], [-10.59, 3.04, 15.82], [-7.05, 1.04, 16.48], [-7.9, 2.6, 16.5], [-8.84, 1.05, 16.47], [-9.72, 1.56, 18.03], [-0.9, 1.34, 17.89], [-0.97, 4.51, 17.85], [-1.78, 2.95, 17.93], [-9.63, 4.58, 17.9], [-8.84, 3.03, 18.09], [-0.8, 6.58, 6.63], [-0.0, 5.2, 6.63], [-9.79, 6.58, 6.63], [-2.65, 4.59, 7.14], [-1.78, 7.15, 7.84], [-2.65, 8.65, 7.84], [-3.51, 7.14, 7.84], [-9.73, 7.64, 9.3], [-0.86, 7.64, 9.3], [-8.84, 6.09, 9.29], [-9.69, 4.6, 9.29], [-1.76, 6.09, 9.29], [-0.9, 4.6, 9.29], [-3.54, 8.16, 10.75], [-2.65, 6.61, 10.75], [-1.76, 8.16, 10.75], [0.0, 6.11, 11.44], [-4.4, 8.65, 12.14], [-2.65, 5.62, 12.14], [-0.89, 8.65, 12.14], [-9.73, 4.59, 13.6], [-0.86, 4.59, 13.6], [-0.89, 7.62, 13.6], [-1.75, 6.13, 13.6], [-4.4, 7.62, 13.6], [-3.54, 6.13, 13.6], [-8.85, 5.09, 15.05], [-10.59, 8.13, 15.05], [-1.77, 5.12, 15.07], [-2.64, 7.63, 15.8], [-9.68, 5.6, 16.46], [-10.6, 7.13, 16.47], [-0.94, 5.61, 16.5], [-1.77, 5.97, 18.33], [-3.69, 5.94, 18.25], [-3.56, 9.05, 17.88], [-4.42, 7.55, 17.91], [-1.78, 9.03, 17.92], [-0.92, 7.54, 18.08], [-2.93, 6.88, 31.79], [-6.16, 1.44, 31.43], [-6.16, 3.16, 31.43], [-3.99, 2.31, 31.11], [-6.87, 6.89, 30.91], [-7.75, 4.62, 30.37], [-2.46, 4.57, 30.37], [-5.11, 8.56, 30.31], [-5.11, 5.22, 30.31], [-3.47, 6.89, 29.54], [-6.36, 2.3, 29.25], [-4.17, 1.33, 28.97], [-4.17, 3.28, 28.97], [-7.31, 6.89, 28.57], [-4.89, 6.89, 28.44], [-5.86, 4.61, 27.69], [-0.56, 4.58, 27.69], [-8.51, 3.94, 27.65], [-3.21, 5.25, 27.65], [-6.83, 2.3, 26.88], [-4.42, 2.3, 26.72], [-7.54, 5.92, 26.35], [-2.24, 3.27, 26.35], [-5.38, 6.89, 25.97], [-2.96, 6.88, 25.8], [-3.94, 4.6, 25.04], [-9.23, 4.59, 25.04], [-6.59, 3.94, 25.04], [-1.29, 5.25, 25.04], [-4.91, 2.29, 24.27], [-7.78, 6.9, 24.11], [-5.62, 5.93, 23.75], [-5.63, 7.87, 23.74], [-3.45, 6.92, 23.36], [-6.34, 2.28, 23.15], [-2.02, 4.63, 22.44], [-7.31, 4.55, 22.44], [-4.67, 3.96, 22.45], [-4.67, 0.68, 22.38], [-2.99, 2.38, 21.7], [-5.86, 6.9, 21.53], [-3.69, 5.97, 21.15], [-9.01, 3.19, 21.19], [-6.94, 2.22, 20.53], [-4.45, 2.39, 20.67], [-5.28, 9.13, 19.62], [-5.45, 4.64, 19.82], [-2.8, 4.15, 19.78], [-8.14, 4.92, 19.85], [-5.46, 6.84, 19.16], [-8.23, 2.3, 31.79], [-0.86, 6.03, 31.43], [-0.87, 7.75, 31.43], [-9.29, 6.89, 31.11], [-1.57, 2.3, 30.91], [-2.46, 0.03, 30.37], [-7.75, 9.16, 30.37], [-10.41, 3.97, 30.31], [-10.41, 0.63, 30.31], [-8.76, 2.3, 29.54], [-1.06, 6.89, 29.25], [-9.47, 5.91, 28.97], [-9.47, 7.86, 28.97], [-2.01, 2.3, 28.57], [-10.19, 2.3, 28.44], [-0.56, 0.02, 27.69], [-5.86, 9.17, 27.69], [-3.21, 8.53, 27.65], [-8.51, 0.66, 27.65], [-1.54, 6.89, 26.88], [-9.72, 6.89, 26.72], [-2.25, 1.34, 26.35], [-7.54, 7.85, 26.35], [-0.08, 2.3, 25.97], [-8.26, 2.3, 25.8], [-9.23, 9.18, 25.04], [-3.94, 9.18, 25.04], [-1.29, 8.52, 25.04], [-6.59, 0.67, 25.04], [-10.2, 6.9, 24.28], [-2.49, 2.29, 24.12], [-0.33, 1.32, 23.76], [-0.33, 3.27, 23.76], [-8.73, 2.28, 23.39], [-1.04, 6.9, 23.16], [-7.31, 9.16, 22.3], [-2.01, 0.04, 22.36], [-9.94, 8.52, 22.4], [-9.95, 5.23, 22.48], [-8.25, 6.8, 21.67], [-0.57, 2.3, 21.56], [-9.03, 1.36, 21.26], [-3.69, 7.88, 21.16], [-1.54, 6.94, 20.68], [-9.73, 6.79, 20.71], [-0.14, 4.57, 19.91], [-10.56, -0.03, 19.64], [-7.97, 7.8, 19.46], [-2.74, 1.09, 19.69], [-0.81, 2.29, 19.3]], "largest_force_eV_per_A": 0.07}, "notes_on_the_results": {"warnings": ["The method joins the film to the table's slab again only where under 0.5 J/m² of work is left, so this joined cell is the search's own, and may not be the lowest. A lower one would have a higher work, and could have another line-up and dipole.", "The comparison with measurements had each search's own bare slabs and joined cell, so it doesn't test a work that is found this way."]}, "run_times": ["structure search with the learned potential PET-MAD and D3 (256 atoms): 746 s on 16 vCPUs (AMD EPYC).", "r²SCAN+rVV10 relaxation of a slab in our DFT code, 7 runs (100 to 256 atoms): 134 to 678 s each on 16 vCPUs (Intel Xeon).", "r²SCAN+rVV10 single point of a slab in our DFT code, 3 runs (256 atoms): 214 to 251 s each on 60 vCPUs (Intel Xeon).", "r²SCAN+rVV10 single point of a slab in our DFT code, 4 runs (100 to 156 atoms): 87 to 345 s each on 16 vCPUs (Intel Xeon).", "r²SCAN+rVV10 single point of the table's slab in our DFT code (156 atoms): 604 s on 16 vCPUs (Intel Xeon)."]}